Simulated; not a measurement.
{"formula": "Hf5TiN6", "space_group": "C2/m", "property": "surface energy and work function", "of": {"face": "(0 0 1)", "termination": "half a plane of Hf2Ti, with 3 N at 1.29 Å beneath it as cut"}, "method": {"name": "r²SCAN on a slab", "program": "dft", "known_error": "In our r²SCAN tests, work functions were 0.2 eV too low on average and up to 0.7 (37 faces of 16 crystals), and five elements' mean surface energies within 21% of measurement; compounds' are untested."}, "notes": ["The surface stress is rough: in our test on one face of a metal, it went from 0.8 to 1.9 N/m with the mesh and the thickness.", "The cut leaves half of one plane on each side, and a face that ends in a whole plane can have very different values.", "The cut breaks 30.6 Hf–Hf (3.16 to 3.19 Å), 26.8 Hf–Ti (3.16 to 3.18 Å), 22.9 Hf–N (2.24 to 2.25 Å) and 11.5 Ti–N (2.23 to 2.24 Å) bonds per nm², for the two new faces together.", "The slab is bare and stoichiometric. A learned potential (PET-OMat) chose its cut and starting positions, from which r²SCAN relaxed it. A reconstruction may have been missed, and no other thickness was tried.", "The values leave out spin–orbit coupling."], "structure": {"cell": {"a": 5.496, "b": 9.52, "c": 5.494, "beta": 109.43}, "sites": [["Hf", "2a", 0, 0, 0], ["Hf", "4g", 0, 0.336, 0], ["Hf", "4h", 0, 0.1658, 0.5], ["Ti", "2d", 0, 0.5, 0.5], ["N", "4i", 0.2505, 0, 0.7484], ["N", "8j", 0.2488, 0.3336, 0.7483]], "relaxed_in": "r²SCAN", "starting_structure": "a calculated one from the Alexandria database", "slab": {"atoms": 48, "thickness_A": 10.4, "surface_cell": {"a": 5.5, "b": 9.52, "gamma": 90.0}}}, "values": {"surface_energy_J_per_m2": 2.85, "work_function_eV": 4.05, "tensile_surface_stress_averaged_over_directions_N_per_m": 0.5, "outer_atoms_move_out_from_slab_middle_A": {"Hf": -0.16, "Ti": -0.39}}, "ground_state": {"method": "r²SCAN", "program": "dft", "energy_above_hull_meV_per_atom": 40, "magnetic_order": "none"}, "notes_on_the_results": {"notes": ["Another cut of this face gives 2.93 J/m²."]}, "run_times": {"this_property": ["The learned potential PET-OMat, first guess at the structure, which DFT may not use (12 atoms): 9 s on 4 vCPUs (Intel Xeon).", "The learned potential PET-OMat, screening and relaxations of candidate slabs, 3 runs (at most 112 atoms): from 24 s (1 face) to 4.5 min (17 faces) on 16 vCPUs, summing to 5.8 min.", "r²SCAN relaxation in a fixed cell, 3 runs (cell with vacuum): from 97 s (48 atoms, 28 k-points, 6 steps) to 2.0 min (60 atoms, 24 k-points, 6 steps) on 16 vCPUs, summing to 5.5 min.", "r²SCAN relaxation in a fixed cell (60 atoms, 30 k-points, cell with vacuum, 6 steps): 7 s on one H100 GPU.", "r²SCAN single point, 5 runs: from 74 s (12 atoms, 1,566 k-points) to 2.0 min (24 atoms, 780 k-points) on 16 vCPUs (AMD EPYC), summing to 8.1 min.", "r²SCAN single point, 2 runs: 4 s (12 atoms, 1,624 k-points) and 7 s (60 atoms, 56 k-points, cell with vacuum) on one H100 GPU.", "Together these used 5.2 vCPU-hours and 18 s of an H100.", "These runs were for 4 cuts of its faces together."]}}